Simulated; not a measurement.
{"formula": "MgO", "space_group": "Fm-3m", "property": "the elastic constants, and the bulk, shear and Young's moduli", "method": {"name": "small strains, starting from the crystal as relaxed in revTPSS", "program": "VASP 6.6.1", "run_in": "revTPSS", "as_run": ["VASP strained the relaxed crystal, in revTPSS."], "in_general": "The cell is strained slightly along each independent direction, its atoms are relaxed, and the elastic constants are read from the stresses, in the ground state's own method and magnetic order. The moduli are Hill's means for a dense polycrystal at 0 K. They say how a perfect crystal gives at first, and nothing of when it yields or breaks. Our DFT code, VASP or ABINIT gives the forces and stresses, and our own scripts fit the constants to them. Outside our DFT code they also relax the atoms, and they correct VASP's stress for its cutoff."}, "notes": ["VASP strained the relaxed crystal, in revTPSS."], "values": {"bulk_modulus_in_GPa": 158, "shear_modulus_in_GPa": 127, "Young's_modulus_in_GPa": 301}, "structure": {"cell": {"a": 4.226}, "sites": [["Mg", "4a", 0, 0, 0], ["O", "4b", 0.5, 0.5, 0.5]], "relaxed_in": "revTPSS", "starting_structure": "a measured one from the Crystallography Open Database"}, "notes_on_the_results": {"notes": ["Elastic constants in GPa (atoms relaxed under strains of about 1%): C₁₁ = 296, C₁₂ = 88.4, C₄₄ = 146.", "A polycrystal, by Hill's mean: bulk modulus 158 GPa, shear modulus 127 GPa, Young's modulus 301 GPa, Poisson's ratio 0.18."]}, "run_times": {"this_calculation": ["The learned potential PET-OMat, finite-difference Hessian to precondition DFT's relaxation, 2 runs (2 atoms): 1 to 2 s each on 4 vCPUs (AMD EPYC).", "VASP, revTPSS relaxation in a fixed cell for the elastic constants, 2 runs (2 atoms, 10×10×10 k-mesh, 1 step): 20 to 23 s each on 4 vCPUs (AMD EPYC).", "Together these used 3.1 vCPU-minutes."]}}